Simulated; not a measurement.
{"formula": "Ir3Ga5", "space_group": "P-4n2", "property": "Mössbauer parameters", "of": {"nucleus": "193Ir"}, "method": {"name": "r²SCAN", "program": "dft", "known_error": "These runs use's own PAW data, which differ from the ground state's."}, "notes": ["Spin–orbit coupling is left out, which can move the gradients at and beside Ir. In our tests it moved some heavy elements' by next to nothing, and Bi's in Bi₂Se₃ by over half."], "caution": "The crystal's structure or ground state is in some doubt; see the notes after the results.", "structure": {"cell": {"a": 5.828, "c": 14.205}, "sites": [["Ir", "2a", 0, 0, 0], ["Ir", "2c", 0, 0.5, 0.25], ["Ir", "4e", 0, 0, 0.327], ["Ir", "4h", 0, 0.5, 0.5859], ["Ga", "4f", 0.332, 0.168, 0.25], ["Ga", "8i", 0.1494, 0.2721, 0.4468], ["Ga", "8i", 0.1559, 0.8085, 0.153]], "relaxed_in": "r²SCAN", "starting_structure": "a calculated one from the Materials Project"}, "values": {"sites": {"Ir1": {"isomer_shift_mm_per_s": -0.94, "quadrupole_splitting_mm_per_s": -1.87, "Vzz_1e21_V_per_m2": -12.1, "asymmetry": 0, "Vzz_axis": "along c"}, "Ir2": {"isomer_shift_mm_per_s": -0.98, "quadrupole_splitting_mm_per_s": 1.59, "Vzz_1e21_V_per_m2": 10.3, "asymmetry": 0.19, "Vzz_axis": "at right angles to c"}, "Ir3": {"isomer_shift_mm_per_s": -0.88, "quadrupole_splitting_mm_per_s": 1.6, "Vzz_1e21_V_per_m2": 9.91, "asymmetry": 0.54, "Vzz_axis": "at right angles to c (towards a neighbouring Ga)"}, "Ir4": {"isomer_shift_mm_per_s": -0.89, "quadrupole_splitting_mm_per_s": -1.66, "Vzz_1e21_V_per_m2": -10.1, "asymmetry": 0.63, "Vzz_axis": "along c"}}, "mean_isomer_shift_mm_per_s": -0.91}, "ground_state": {"method": "r²SCAN", "program": "dft", "energy_above_hull_meV_per_atom": 0, "magnetic_order": "none"}, "notes_on_the_results": {"notes": ["The parameters are for atoms at rest. Velocities are for the γ ray of 73 keV. The splitting has the sign of eQVzz, for the ground level's tabulated quadrupole moment Q of +751 mb (Stone, IAEA, INDC(NDS)-0833, 2021). A site's number counts its element's sites in the structure's order.", "By Löwdin's projections in the DFT code, Ir1's d orbitals hold 8.10 electrons, and dxy + dx²−y² − (dxz + dyz)/2 − dz² is +0.02, with z along the axis of Vzz; Ir2's d orbitals hold 8.10 electrons, and dxy + dx²−y² − (dxz + dyz)/2 − dz² is +0.01, with z along the axis of Vzz; Ir4's d orbitals hold 8.10 electrons, and dxy + dx²−y² − (dxz + dyz)/2 − dz² is 0.00, with z along the axis of Vzz. These counts move charge from anions to cations, so they compare only between sites with like neighbours, and to about 0.03 electron. A positive imbalance makes Vzz more positive, but uneven p orbitals, which aren't counted, often outweigh it.", "The isomer shift is against Ir metal, from the density at the nucleus by a straight line that is fitted to the measured shifts of 7 sites. So few sites make the known error itself unsure, and five of them are complex ions, which we calculated in salts of our own choice.", "The remaining notes are on the crystal's structure and ground state.", "The ground state's bands, in r²SCAN, touch or overlap only slightly, and that functional can close a real gap."]}, "run_times": {"this_property": ["r²SCAN single point with electric field gradients (32 atoms, 200 k-points): 4.3 min on 4 vCPUs (Intel Xeon).", "r²SCAN single point with electric field gradients on a coarser k-mesh as a check (32 atoms, 100 k-points): 1.8 min on 4 vCPUs (Intel Xeon).", "r²SCAN single point (32 atoms, 196 k-points): 86 s on 16 vCPUs (Intel Xeon).", "Together these used 48 vCPU-minutes."]}}